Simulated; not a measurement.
{"formula": "Ni5Ir", "space_group": "Cm", "property": "relaxed structure and formation energy", "method": {"name": "r²SCAN", "program": "dft", "known_error": "On magnetic metals in our tests, it missed measured formation enthalpies by 0.08 eV per atom and volumes by 2% on average. Its competing phases and elements may have used any of our builds. Put on one zero, their energies agreed within 0.13 meV per atom in nine of ten, but about one magnetic run in fifty ended in another state."}, "notes": ["A learned potential took the relaxation's first steps, and DFT finished it. No distortion of lower symmetry was looked for, except any that an order of spins or orbitals brings, so the crystal may be unstable against one.", "The values with spin–orbit coupling rest on a further run, with no atom moved and the spins started along c. All the others leave it out.", "The hull is built from a list of measured and predicted phases of these elements, in the same method. Most of those were relaxed by a learned potential and then loosely by DFT, which in a few left the potential's cell as it was.", "In our tests the cohesive energies of 22 transition metals missed by 0.4 eV per atom on average, and a compound carries its elements' errors in proportion.", "The states at the Fermi level are averaged over about 0.1 eV.", "A label such as Ni1 counts that element's sites, in the structure's order.", "The formation energy is relative to ferromagnetic fcc Ni and fcc Ir.", "r²SCAN can give a metal moments that are too large, or that the real one lacks, and can choose the wrong order."], "structure": {"cell": {"a": 9.267, "b": 2.555, "c": 5.956, "beta": 105.7}, "sites": [["Ni", "2a", 0, 0, 0], ["Ni", "2a", 0.0529, 0, 0.5992], ["Ni", "2a", 0.3348, 0, 0.6564], ["Ni", "2a", 0.3907, 0, 0.2777], ["Ni", "2a", 0.6661, 0, 0.3326], ["Ir", "2a", 0.7205, 0, 0.9362]], "relaxed_in": "r²SCAN", "before_relaxation": {"source": "a calculated one from the Alexandria database", "space_group": "Cm", "cell": {"a": 9.352, "b": 2.587, "c": 6.008, "beta": 105.49}, "sites": [["Ni", "2a", 0, 0, 0], ["Ni", "2a", 0.0523, 0, 0.5991], ["Ni", "2a", 0.3343, 0, 0.6585], ["Ni", "2a", 0.3883, 0, 0.2764], ["Ni", "2a", 0.667, 0, 0.3344], ["Ir", "2a", 0.72, 0, 0.9363]]}}, "values": {"formation_energy_eV_per_atom": 0.05, "energy_above_hull_meV_per_atom": 57, "cohesive_energy_eV_per_atom": 5.01, "band_gap_eV": 0.0, "states_at_fermi_level_per_eV_per_atom": 1.36, "unenhanced_sommerfeld_coefficient_mJ_per_K2_per_mol_of_atoms": 3.2, "density_g_per_cm3": 11.88, "volume_Å3_per_atom": 11.31, "magnetic_order": "ferromagnetic", "kind_of_order_is_decided_in_this_method": true, "net_moment_μB_per_formula_unit": 4.24, "formation_energy_with_spin_orbit_eV_per_atom": 0.044, "band_gap_with_spin_orbit_eV": 0.0, "states_at_fermi_level_with_spin_orbit_per_eV_per_atom": 1.39, "dimensions_of_bonding": 3, "is_polar": true, "nearest_neighbours_Å": {"Ni–Ni": 2.45, "Ni–Ir": 2.51}, "neighbours": {"Ni1": "9 Ni at 2.50 to 2.56 Å and 3 Ir (1 at 2.51 and 2 at 2.52 Å) [anticuboctahedron]", "Ni2": "10 Ni at 2.45 to 2.56 Å and 2 Ir at 2.53 Å [anticuboctahedron]", "Ni3": "10 Ni at 2.45 to 2.55 Å and 2 Ir at 2.55 Å [anticuboctahedron]", "Ni4": "10 Ni at 2.45 to 2.55 Å and 2 Ir at 2.55 Å [anticuboctahedron]", "Ni5": "11 Ni at 2.48 to 2.55 Å and 1 Ir at 2.54 Å [anticuboctahedron]", "Ir": "10 Ni at 2.51 to 2.55 Å and 2 Ir at 2.55 Å [anticuboctahedron]"}, "lowest_mixture_of_other_formulas": [{"formula": "Ni", "share_of_atoms": 0.667}, {"formula": "NiIr", "space_group": "I4_1/amd", "share_of_atoms": 0.333, "formation_energy_eV_per_atom": -0.021, "structure_is_from": "Alexandria"}], "energy_above_that_mixture_meV_per_atom": 57}, "notes_on_the_results": {"notes": ["Another structure of this formula, one from Alexandria in space group C2/m, lies 42 meV per atom below the crystal. That structure has a formation energy of 0.008 eV per atom and 11.3 Å³ per atom, and is listed with 6 atoms in its primitive cell. On its own mesh of k-points, that structure's gap is zero in r²SCAN."]}, "run_times": {"relaxation_and_ground_state": ["The learned potential PET-OMat, first guess at the structure, which DFT may not use (6 atoms): 7 s on 4 vCPUs (Intel Xeon).", "r²SCAN single point, 2 runs (6 atoms): 17 s (120 k-points, spin-polarised) and 19 s (768 k-points, light settings) on 4 vCPUs.", "r²SCAN single point, 48 runs (spin-polarised): from 12 s (6 atoms, 768 k-points, light settings) to 90 s (12 atoms, 384 k-points, light settings) on 16 vCPUs (AMD EPYC), summing to 23 min.", "r²SCAN relaxation, 5 runs (spin-polarised): from 23 s (6 atoms, 576 k-points, 6 steps) to 57 s (12 atoms, 735 k-points, 4 steps) on 16 vCPUs (AMD EPYC), summing to 3.5 min.", "r²SCAN single point with band energies, 2 runs (6 atoms, 1,536 k-points, spin-polarised): 54 s (bands at 436 k-points) and 57 s (bands at 437 k-points) on 16 vCPUs (AMD EPYC).", "r²SCAN single point with density of states (6 atoms, 288 k-points, 2,304-point k-mesh for the density of states, spin-polarised): 26 s on 16 vCPUs (AMD EPYC).", "r²SCAN+SOC single point with density of states (6 atoms, 288 k-points, 2,304-point k-mesh for the density of states): 97 s on 16 vCPUs (AMD EPYC).", "Together these used 8.1 vCPU-hours."]}}